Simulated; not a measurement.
{"material": "Ni(111) on Ta₂O₅(110) (B-type pentoxide structure)", "family": "metal films on oxides and halides", "design": {"metal": "Ni(111)", "substrate": "Ta2O5(110)"}, "interface": "Ni(111) on Ta₂O₅(110) (B-type pentoxide structure)", "metal_structure": "fcc", "model": "A clean film on a clean face, at 0 K. It is strained to a common cell with at least six of its atoms to a layer, and never to a smaller one or a multiple of that, even where the two lattices match, so it usually meets the face at many different sites. The work of adhesion is the work to part them, or twice the metal's surface energy if that is less. The contact angle follows from it by the Young–Dupré equation.", "method": "r²SCAN+rVV10 with PAW at 450 eV, in the DFT code. The learned potential PET-MAD searched for the face's reconstruction and the film's placing, and DFT relaxed the lowest that it found, with the ceramic's lower half held and the film's outer layers rigid. There is no dipole correction. Each material's crystal and surface energy, and an insulator's band edges, were calculated once beforehand, and aren't among this design's timed runs.", "check_against_measurements": {"summary": "The work of adhesion was compared with published wetting, mostly read at second hand (Harding 1970, Ogino 1973, Li 1992, Gladkikh 2015, and others). Nearly all is of liquid drops, whose works were divided by 0.78, the median ratio of the liquids' measured tensions to the calculated surface energies. On 46 pairs, changes were 0.73 J/m² off, against 0.84 for predicting none, but changes of substrate alone were no better than predicting none, and Fe, Co and Ni on silica came out about 1 J/m² too low. So the least change is supported only for a change of metal. A single contact angle, fitted to all pairs, does better, at 0.60. Pairs that reacted in the laboratory were left out, though some are allowed here, such as Ti on MgO. The angle was not scored, and the height and the barrier are unchecked. Three pairs that were found later, on Y₂O₃ and BaTiO₃, were missed by 0.4 to 0.6 J/m², and leave those figures nearly as they are. Only 16 of the listed crystals were compared, so the rest are unchecked, as are films of Sb, Bi and compounds.", "properties": {"work of adhesion": {"bar": "missed, with an error in a change of 0.73 J/m² where at most 0.45 was allowed, and 73% of signs right where 80% were needed", "least_change_taken_as_resolved": "0.8 J/m²"}}, "failed": {"a work of adhesion's change between two substrates": "an error in a change of 0.68 J/m², against a bar of 0.45 and 0.60 for predicting no change"}}, "known_limit": "The work to part is the strained film's, while the metal's surface energy is the unstrained one. The contact angle, the cap on the work of adhesion and any interface energy therefore mix the two, and may be biased where the strain changes the film's area by over 5%, as it does in this cell. The size of that bias wasn't calculated.", "warnings": ["The pair was screened for reactions by a potential with no spin, which can miss this metal's.", "There is no Hubbard U, and no spin unless the metal is a magnet, so electrons that pass to the oxide's cations are poorly described."], "work_of_adhesion_J_per_m2": 1.41, "work_to_part_J_per_m2": 1.41, "work_to_part_before_sides_relax_J_per_m2": 1.94, "work_to_part_by_PET_MAD_J_per_m2": 1.0, "given_back_as_sides_relax_J_per_m2": {"film": 0.11, "ceramic": 0.42}, "contact_angle_degrees": 115, "metal_surface_energy_J_per_m2": 2.47, "ceramic_surface_energy_mean_of_both_faces_J_per_m2": 1.43, "first_layer_above_highest_ceramic_atom_angstrom": 1.8, "first_layer_to_nearest_ceramic_atom": {"Ni–O": {"least_angstrom": 1.95, "mean_angstrom": 2.58, "film_atoms": 13, "film_atoms_near_the_least": 6, "near_means_within_angstrom": 0.35}, "Ni–Ta": {"least_angstrom": 2.39, "mean_angstrom": 3.17, "film_atoms": 13, "film_atoms_near_the_least": 2, "near_means_within_angstrom": 0.35}}, "in_the_top_angstrom_of_a_cell_of_the_bare_face": "2 O and 1 Ta", "area_angstrom2": 73.3, "film_principal_strains": [0.0546, 0.0281], "angle_as_laid_between_film_shortest_in_plane_bond_and_face_shortest_repeat_degrees": 24.0, "k_mesh": [4, 3, 1], "electron_barrier_with_HSE06_edges_eV": 1.75, "ceramic_HSE06_gap_on_its_mesh_eV": 4.79, "barrier_range_over_the_middle_atoms_eV": 0.74, "barrier_definition": "The bulk's HSE06 conduction edge, lined up on the electrostatic potential at the slab's middle atoms, less the slab's r²SCAN+rVV10 Fermi level. The range is the span of those atoms' line-ups. That span is between single sites of a thin, relaxed slab, and isn't the mean's error. In 173 test designs the innermost atoms alone moved the mean by at most about 0.25 eV.", "bulk_HSE06_and_r2SCAN_edges_seconds_on_16_CPUs": 100, "crystals": ["Ta₂O₅ is indexed in C2/c, with a = 12.782 Å, b = 4.846 Å, c = 5.512 Å, β = 104.2°, as DFT relaxed it. It started from the Crystallography Open Database's entry 1528678, of Nb2O5, which PET-MAD relaxed first."], "structure_relaxed_by_PET_MAD": {"cell_angstrom": [[-1.569, 6.652, 0.0], [-11.024, 0.0, 0.0], [0.0, 0.0, 27.083]], "elements": ["O", "O", "Ta", "Ta", "O", "O", "O", "O", "O", "O", "Ta", "Ta", "O", "O", "O", "O", "Ta", "Ta", "O", "O", "O", "O", "O", "O", "Ta", "Ta", "O", "O", "O", "O", "Ta", "Ta", "O", "O", "O", "O", "O", "O", "Ta", "Ta", "O", "O", "O", "O", "Ta", "Ta", "O", "O", "O", "O", "O", "O", "Ta", "Ta", "O", "O", "Ni", "Ni", "Ni", "Ni", "Ni", "Ni", "Ni", "Ni", "Ni", "Ni", "Ni", "Ni", "Ni", "Ni", "Ni", "Ni", "Ni", "Ni", "Ni", "Ni", "Ni", "Ni", "Ni", "Ni", "Ni", "Ni", "Ni", "Ni", "Ni", "Ni", "Ni", "Ni", "Ni", "Ni", "Ni", "Ni", "Ni", "Ni", "Ni", "Ni", "Ni", "Ni", "Ni", "Ni", "Ni", "Ni", "Ni", "Ni", "Ni", "Ni", "Ni", "Ni"], "positions_angstrom": [[-5.786, 4.627, 5.5], [-11.299, 4.627, 5.5], [-5.298, 2.833, 6.097], [-10.811, 2.833, 6.097], [-5.236, 0.993, 5.628], [-10.748, 0.993, 5.628], [-2.788, 0.576, 6.55], [-8.3, 0.576, 6.55], [-3.614, 3.075, 6.663], [-9.126, 3.075, 6.663], [-6.004, 6.116, 6.748], [-11.517, 6.116, 6.748], [-0.954, 2.713, 7.479], [-6.466, 2.713, 7.479], [-2.007, 5.5, 7.644], [-7.52, 5.5, 7.644], [-2.618, 1.831, 7.968], [-8.13, 1.831, 7.968], [-4.816, 5.204, 8.106], [-10.328, 5.204, 8.106], [-4.42, 0.964, 8.439], [-9.932, 0.964, 8.439], [-1.63, 0.627, 9.082], [-7.142, 0.627, 9.082], [-3.31, 5.169, 9.203], [-8.822, 5.169, 9.203], [-2.947, 3.295, 9.241], [-8.459, 3.295, 9.241], [-5.672, 2.982, 10.249], [-11.205, 2.982, 10.245], [-5.383, 1.154, 10.185], [-10.893, 1.156, 10.19], [-1.507, 5.622, 10.261], [-7.035, 5.609, 10.293], [-4.227, 5.318, 10.968], [-9.74, 5.339, 10.958], [-3.793, 1.147, 11.196], [-9.315, 1.161, 11.22], [-6.107, 4.44, 11.508], [-11.598, 4.473, 11.481], [-1.054, 0.783, 11.732], [-6.573, 0.823, 11.729], [-2.147, 3.694, 12.227], [-7.614, 3.556, 12.259], [-2.691, 0.189, 12.43], [-8.187, 0.206, 12.451], [-4.973, 3.316, 12.876], [-10.501, 3.281, 12.827], [-5.885, 5.774, 12.846], [-11.387, 5.775, 12.849], [-3.461, 5.547, 13.971], [-8.891, 5.486, 13.727], [-3.355, 3.527, 13.636], [-8.907, 3.527, 13.624], [-2.891, 1.558, 13.81], [-8.381, 1.481, 13.963], [-21.905, 9.915, 15.975], [-23.948, 11.428, 15.734], [-17.568, 9.378, 15.786], [-19.548, 10.893, 15.779], [-21.583, 12.378, 15.638], [-22.148, 7.418, 15.638], [-13.147, 8.934, 15.758], [-15.168, 10.388, 15.938], [-17.258, 11.929, 15.627], [-17.756, 6.821, 15.748], [-19.874, 8.399, 15.639], [-13.412, 6.269, 15.594], [-15.488, 7.937, 15.69], [-21.296, 8.494, 17.703], [-23.421, 10.106, 17.709], [-16.927, 8.032, 17.658], [-19.041, 9.532, 17.655], [-21.018, 11.172, 17.707], [-23.08, 12.653, 17.608], [-12.572, 7.48, 17.583], [-14.623, 9.0, 17.711], [-16.73, 10.609, 17.69], [-18.697, 12.138, 17.632], [-19.237, 7.017, 17.614], [-14.37, 11.682, 17.689], [-14.875, 6.51, 17.613], [-20.706, 7.208, 19.582], [-22.764, 8.743, 19.582], [-16.346, 6.696, 19.582], [-18.404, 8.231, 19.582], [-20.462, 9.766, 19.582], [-22.52, 11.302, 19.582], [-11.985, 6.184, 19.582], [-14.043, 7.72, 19.582], [-16.101, 9.255, 19.582], [-18.159, 10.79, 19.582], [-20.217, 12.325, 19.582], [-13.798, 10.278, 19.582], [-15.856, 11.813, 19.582], [-21.915, 9.937, 21.583], [-23.973, 11.472, 21.583], [-17.554, 9.425, 21.583], [-19.612, 10.96, 21.583], [-21.67, 12.496, 21.583], [-22.16, 7.378, 21.583], [-13.194, 8.914, 21.583], [-15.252, 10.449, 21.583], [-17.31, 11.984, 21.583], [-17.799, 6.867, 21.583], [-19.857, 8.402, 21.583], [-13.438, 6.355, 21.583], [-15.496, 7.89, 21.583]]}, "structure_relaxed_by_DFT": {"cell_angstrom": [[-1.569, 6.652, 0.0], [-11.024, 0.0, 0.0], [0.0, 0.0, 27.083]], "elements": ["O", "O", "Ta", "Ta", "O", "O", "O", "O", "O", "O", "Ta", "Ta", "O", "O", "O", "O", "Ta", "Ta", "O", "O", "O", "O", "O", "O", "Ta", "Ta", "O", "O", "O", "O", "Ta", "Ta", "O", "O", "O", "O", "O", "O", "Ta", "Ta", "O", "O", "O", "O", "Ta", "Ta", "O", "O", "O", "O", "O", "O", "Ta", "Ta", "O", "O", "Ni", "Ni", "Ni", "Ni", "Ni", "Ni", "Ni", "Ni", "Ni", "Ni", "Ni", "Ni", "Ni", "Ni", "Ni", "Ni", "Ni", "Ni", "Ni", "Ni", "Ni", "Ni", "Ni", "Ni", "Ni", "Ni", "Ni", "Ni", "Ni", "Ni", "Ni", "Ni", "Ni", "Ni", "Ni", "Ni", "Ni", "Ni", "Ni", "Ni", "Ni", "Ni", "Ni", "Ni", "Ni", "Ni", "Ni", "Ni", "Ni", "Ni", "Ni", "Ni"], "positions_angstrom": [[-5.786, 4.627, 5.5], [-11.299, 4.627, 5.5], [-5.298, 2.833, 6.097], [-10.811, 2.833, 6.097], [-5.236, 0.993, 5.628], [-10.748, 0.993, 5.628], [-2.788, 0.576, 6.55], [-8.3, 0.576, 6.55], [-3.614, 3.075, 6.663], [-9.126, 3.075, 6.663], [-6.004, 6.116, 6.748], [-11.517, 6.116, 6.748], [-0.954, 2.713, 7.479], [-6.466, 2.713, 7.479], [-2.007, 5.5, 7.644], [-7.52, 5.5, 7.644], [-2.618, 1.831, 7.968], [-8.13, 1.831, 7.968], [-4.816, 5.204, 8.106], [-10.328, 5.204, 8.106], [-4.42, 0.964, 8.439], [-9.932, 0.964, 8.439], [-1.63, 0.627, 9.082], [-7.142, 0.627, 9.082], [-3.31, 5.169, 9.203], [-8.822, 5.169, 9.203], [-2.947, 3.295, 9.241], [-8.459, 3.295, 9.241], [-5.671, 2.985, 10.245], [-11.187, 2.989, 10.206], [-5.391, 1.154, 10.191], [-10.899, 1.156, 10.189], [-1.511, 5.626, 10.244], [-7.042, 5.602, 10.291], [-4.234, 5.315, 10.952], [-9.744, 5.329, 10.938], [-3.807, 1.138, 11.181], [-9.325, 1.141, 11.207], [-6.105, 4.441, 11.52], [-11.593, 4.466, 11.456], [-1.065, 0.804, 11.709], [-6.589, 0.829, 11.721], [-2.14, 3.673, 12.156], [-7.6, 3.547, 12.255], [-2.683, 0.197, 12.444], [-8.187, 0.197, 12.462], [-4.995, 3.324, 12.906], [-10.551, 3.27, 12.816], [-5.905, 5.799, 12.835], [-11.402, 5.768, 12.83], [-3.466, 5.556, 13.856], [-8.917, 5.471, 13.678], [-3.336, 3.556, 13.581], [-8.942, 3.512, 13.586], [-2.88, 1.591, 13.758], [-8.43, 1.49, 13.914], [-21.898, 9.959, 15.937], [-23.965, 11.445, 15.692], [-17.58, 9.415, 15.75], [-19.56, 10.929, 15.767], [-21.594, 12.407, 15.643], [-22.143, 7.446, 15.627], [-13.152, 8.945, 15.722], [-15.192, 10.411, 15.897], [-17.255, 11.965, 15.64], [-17.749, 6.848, 15.699], [-19.867, 8.42, 15.644], [-13.401, 6.3, 15.603], [-15.488, 7.954, 15.682], [-21.293, 8.533, 17.703], [-23.402, 10.126, 17.706], [-16.932, 8.064, 17.652], [-19.026, 9.574, 17.661], [-21.02, 11.187, 17.709], [-23.099, 12.687, 17.606], [-12.565, 7.522, 17.582], [-14.614, 9.043, 17.704], [-16.724, 10.631, 17.687], [-18.714, 12.167, 17.637], [-19.24, 7.048, 17.615], [-14.374, 11.697, 17.682], [-14.872, 6.541, 17.624], [-20.7, 7.234, 19.606], [-22.758, 8.769, 19.606], [-16.339, 6.722, 19.606], [-18.397, 8.257, 19.606], [-20.455, 9.792, 19.606], [-22.513, 11.327, 19.606], [-11.978, 6.21, 19.606], [-14.036, 7.745, 19.606], [-16.094, 9.28, 19.606], [-18.152, 10.816, 19.606], [-20.21, 12.351, 19.606], [-13.792, 10.304, 19.606], [-15.85, 11.839, 19.606], [-21.909, 9.963, 21.608], [-23.967, 11.498, 21.608], [-17.548, 9.451, 21.608], [-19.606, 10.986, 21.608], [-21.664, 12.521, 21.608], [-22.154, 7.404, 21.608], [-13.187, 8.939, 21.608], [-15.245, 10.474, 21.608], [-17.303, 12.01, 21.608], [-17.793, 6.892, 21.608], [-19.851, 8.428, 21.608], [-13.432, 6.381, 21.608], [-15.49, 7.916, 21.608]]}, "run_times": ["search of a film's placings with PET-MAD (108 atoms): 131 s on 16 vCPUs (AMD EPYC).", "r²SCAN+rVV10 relaxation of a slab (108 atoms): 765 s on 60 vCPUs (Intel Xeon).", "r²SCAN+rVV10 relaxation of a slab, 4 runs (52 to 56 atoms): 80 to 391 s each on 16 vCPUs (AMD EPYC).", "r²SCAN+rVV10 levels of a slab (108 atoms): 110 s on 60 vCPUs (Intel Xeon)."]}